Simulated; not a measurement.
{"series": "Cu(acac)* (acac is acetylacetonate, C5H7O2), on the clean faces of conductors", "what_changes": "the face", "about": "These values are gathered from the members' own records, and the series may have further members that aren't given here. A pair of members is compared in the methods that have both. The methods disagree on it if two put it in opposite orders, each by more than any stated margin, and it's otherwise too close to tell if one is within that margin. Signs are counted likewise. A percentage is null where the mean size is within the margin. Agreement between methods doesn't show that they're right.", "quantities": [{"quantity": "the energy of Cu(solid) + 5 CH4(g) + 2 H2O(g) → Cu(acac)* + 8.5 H2(g), in eV", "methods_and_checks": ["Plane-wave PAW DFT. rev-vdW-DF2 made the structures and vibrations, from starts that learned potentials proposed, and r²SCAN+rVV10, optB88-vdW and RPBE are single points on those structures. optB88-vdW is close kin to rev-vdW-DF2, so their agreement shows little, and RPBE has no dispersion, so it binds large fragments too weakly. A star marks what is adsorbed. Each fragment is alone in its cell on a clean face, where a film that grows is crowded and rough. Energies are electronic, with no zero-point energy unless they say so. Against 9 binding energies of H, O and small molecules on Ru, Rh and Ir, derived from measurements, the mean absolute error was 0.33 eV (29% of the mean size) in rev-vdW-DF2, 0.49 (43%) in r²SCAN+rVV10, 0.33 (29%) in optB88-vdW and 0.29 (25%) in RPBE. In rev-vdW-DF2, all of them were too strong. RPBE's error is mostly that of NH₃ and two alkanes, which it binds too weakly or not at all. In rev-vdW-DF2, 7 differences between them of over 0.2 eV (0.61 on average) were 25% off, and 100% had the right sign. So rev-vdW-DF2 missed our pass mark (0.2 eV and 25%, with differences under 50% off and 85% right in sign). Trends between faces are barely tested. No measured case had a halogen, a precursor or a large ligand, or was on Mo or a compound. In all 26 whole reactions that were checked against tabulated enthalpies (of metal halides, carbonyls and RuO₄), all four methods put the way from the gaseous precursor to the film too far uphill, by a mean 1.6 to 1.9 eV a molecule (47% to 57% of the mean size). Their spread doesn't show this error, and how it's shared among the steps is unknown."], "members": [{"member": "Cu(111)", "rev-vdW-DF2": 5.26, "r²SCAN+rVV10": 5.73, "optB88-vdW": 4.98, "RPBE": 6.77}, {"member": "η₂-CuAl(001)", "rev-vdW-DF2": 3.41, "r²SCAN+rVV10": 4.07, "optB88-vdW": 3.03, "RPBE": 5.5}, {"member": "θ-CuAl₂(001)", "note": "It moves distant atoms of the slab by up to 0.51 Å, so its energy may include a change of the face itself.", "rev-vdW-DF2": 3.2, "r²SCAN+rVV10": 3.87, "optB88-vdW": 2.75, "RPBE": 5.2}, {"member": "θ-CuAl₂(101)", "note": "In DFT 1 of its 3 starts didn't stay whole, and the lowest of those became Cu* + acac*, so this minimum may be a high and short-lived one, whose energy is no guide to how strongly the face binds it.", "rev-vdW-DF2": 3.57, "r²SCAN+rVV10": 4.06, "optB88-vdW": 3.31, "RPBE": 5.28}], "agreement": {"margin": 0.05, "all methods but RPBE": {"on_each_member's_sign": {"agree": 4, "disagree": 0}, "on_each_pair's_order": {"agree": 5, "disagree": 0, "too_close_to_tell": 1}}, "all methods": {"on_each_member's_sign": {"agree": 4, "disagree": 0}, "on_each_pair's_order": {"agree": 5, "disagree": 1}}, "r²SCAN+rVV10 against rev-vdW-DF2": {"on_each_member's_sign": {"agree": 4, "disagree": 0}, "on_each_pair's_order": {"agree": 5, "disagree": 0, "too_close_to_tell": 1}, "mean_difference": 0.573, "mean_absolute_difference_as_percent_of_the_mean_size": 14.8, "mean_absolute_difference_in_changes_between_members_as_percent_of_their_mean_size": 12.1}, "optB88-vdW against rev-vdW-DF2": {"on_each_member's_sign": {"agree": 4, "disagree": 0}, "on_each_pair's_order": {"agree": 6, "disagree": 0}, "mean_difference": -0.342, "mean_absolute_difference_as_percent_of_the_mean_size": 8.9, "mean_absolute_difference_in_changes_between_members_as_percent_of_their_mean_size": 10.6}, "RPBE against rev-vdW-DF2": {"on_each_member's_sign": {"agree": 4, "disagree": 0}, "on_each_pair's_order": {"agree": 5, "disagree": 1}, "mean_difference": 1.83, "mean_absolute_difference_as_percent_of_the_mean_size": 47.3, "mean_absolute_difference_in_changes_between_members_as_percent_of_their_mean_size": 32.0}}}]}